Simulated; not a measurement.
{"film": "amorphous In–Ga–Zn oxide (In:Ga:Zn = 4:1:1)", "defect": "an oxygen vacancy", "method": "Plane-wave PAW DFT in VASP 6.6.1, with the potentials In_d, Ga_d_GW, Zn, O and H, at 450 eV, in a periodic amorphous cell of about 72 metal atoms, made self-consistent at the one k-point (¼, ¼, ¼). Each run begins with a rough one in PBEsol, which in a charged cell gives a BRMIX warning, as it starts from neutral atoms. Every run is a single point at a structure that r²SCAN relaxed in our DFT code, in a cell that a learned potential had quenched. A defect's structure is a minimum from a search about one site. It needn't be the lowest there, nor its charge the stable one. The cell has one defect for about 100 O, and a uniform background cancels any charge. Its O are matched to the perfect film's by the least movement, which also names any vacant site, and a distance from the defect is from the nearest of that site and its H. r²SCAN and LAK are meta-GGAs, and HSE06 is a screened hybrid. A quadrupole coupling, as NMR sees it, is C_Q = eQV_zz/h, where V_zz is the largest principal value in size of the electric field gradient at the nucleus, with the atoms at rest and no spin. η is that tensor's asymmetry, from 0 to 1, and near 1 the sign of C_Q means little. Q is 2.85783 for ²H, −25.58 for ¹⁷O, 772 for ¹¹⁵In, 107 for ⁷¹Ga and 122 for ⁶⁷Zn, in mb (Pyykkö, Mol. Phys. 116, 1328, 2018), the last good to 8%. The cores are frozen, so their polarisation is left out. The atoms described are any H, any hydroxyl's O, the nearest metal to any H on metal and, where electrons are trapped, the nearby metal or pair of metals whose spheres gain most s electrons in r²SCAN. Beside an H, those must also match the metals that hold the electrons in our DFT code. If that leaves no O or no metal, the most changed one is added, which is that within 4 Å whose 1s level the defect moves most, up or down. In, Ga and Zn count as bonded to O within 2.65, 2.35 and 2.5 Å, and to H within 2.45, 2.2 and 2.25, and H to O within 1.3.", "film's_making": "The film is modelled by 7 cubic, periodic and stoichiometric cells of 174 atoms, with no surface and no hydrogen of their own. A learned potential cooled each from a melt, at 10 K/ps from 1,900 to 700 K, at no pressure. 1 more of this film's cells was dropped for beginning to crystallise. r²SCAN relaxed the cells to zero pressure, though a cube keeps a shear stress of about 1 GPa, and aged them: it put a vacancy (neutral, and +2) or a proton at each O, or a hydride beside each metal atom, relaxed, undid that and relaxed again, and kept any form that was over 0.04 eV lower with no O–O or metal–metal bond. A wider search can still find lower ones. A sputtered or ALD film isn't made so, and its structure may differ.", "known_errors": "Against PySCF's r²SCAN with all electrons in 11 small molecules, the gradients at In, Ga and Zn were on average 10 to 12% too small with the usual potentials, and 2 to 4% with semicore ones, which free the next s and p shells. With either they were about 4% too small at O, and 3% too large at H. In four cells of amorphous InGaZnO₄, semicore potentials raised In's by 10%, Ga's by 9% and Zn's by 4%. No value here is corrected for that. In five defects' cells with the usual potentials, a cutoff of 600 eV or four k-points moved an element's in r²SCAN by under 1% on average. No larger cell was tried, and no second code has repeated a film.", "lab_check": "Against seven measured couplings of Zn, Ga and O in crystalline oxides and hydroxides, r²SCAN's median miss was 20%, which misses our bar of 15%, LAK's 20% and HSE06's 18%. r²SCAN's were 20 to 26% too small at three Ga, 43% at the one Zn, and up to 17% too large at three O. With semicore potentials, which we tried afterwards, its median miss was 18%. We found none at In or H, or in a film.", "series": "Quadrupole couplings: oxygen vacancies in amorphous In–Ga–Zn oxide (In:Ga:Zn = 4:1:1)", "cell": {"name": "cell 6, site 170", "atoms_with_no_defect": "In48 Ga12 Zn12 O102", "side_Å": 13.17, "film's_density_g/cm³": 6.37}, "charge": "0", "metals_about_the_vacant_site_in_the_perfect_film": "In3", "atoms_within_4_Å_of_the_defect_or_described_below,_by_their_numbers_in_this_cell,_xyz_in_Å": "the vacant site: 0.00 0.00 0.00; In 40: 0.50 1.16 1.19; In 2: 1.11 -1.64 0.71; In 45: -2.09 0.64 -1.26; O 147: -1.69 1.94 0.46; O 127: -0.85 -0.54 -2.50; O 119: -0.93 -2.15 1.78; O 110: 2.33 0.03 1.89; O 89: -2.97 -0.68 0.18; O 92: -0.62 0.75 2.89; O 111: -0.71 2.23 -2.01; In 25: -2.13 -0.52 2.20; In 28: 0.67 0.72 -2.98; O 155: 2.20 -2.07 -1.05; O 134: 0.89 3.12 0.45; O 122: 2.44 0.94 -1.99; Zn 71: 2.31 2.40 -0.84; Ga 53: -0.68 3.50 -0.60; O 164: 0.08 -3.75 -0.17", "about_this_form": ["In r²SCAN this form's highest filled level lies over the conduction edge or within 0.3 eV of it, so in a larger cell the band may take its electrons."], "nuclei": [{"nucleus": "¹⁷O of atom 127", "is": "the most changed O within 4 Å", "neighbours_(and_how_many_O_each_metal_has)": "In at 2.03 Å (5 O), In at 2.12 Å (5 O), In at 2.17 Å (5 O)", "from_the_defect_Å": 2.7, "in_the_perfect_film": "In at 2.00 Å (5 O), In at 2.12 Å (5 O), In at 2.15 Å (6 O)", "moved_from_there_Å": 0.23, "in_the_perfect_film_in_r²SCAN": {"C_Q_MHz": 5.65, "η": 0.3}, "C_Q_MHz": {"r²SCAN": 5.11, "LAK": 4.69, "HSE06": 5.44}, "η": {"r²SCAN": 0.45, "LAK": 0.49, "HSE06": 0.42}}, {"nucleus": "¹¹⁵In of atom 40", "is": "a metal with a share of the trapped electrons", "neighbours": "O at 2.08, 2.13, 2.27 and 2.44 Å; nearest metal In at 2.90 Å", "from_the_defect_Å": 1.73, "in_the_perfect_film": "O at 2.06, 2.08, 2.10, 2.23, 2.45 and 2.48 Å; nearest metal Zn at 2.88 Å", "moved_from_there_Å": 0.38, "s_electrons_gained_in_r²SCAN": 0.12, "in_the_perfect_film_in_r²SCAN": {"C_Q_MHz": -210, "η": 0.96}, "C_Q_MHz": {"r²SCAN": 224, "LAK": 223, "HSE06": 233}, "η": {"r²SCAN": 0.36, "LAK": 0.24, "HSE06": 0.29}}, {"nucleus": "¹¹⁵In of atom 2", "is": "a metal with a share of the trapped electrons", "neighbours": "O at 2.11, 2.16, 2.36, 2.38 and 2.50 Å; nearest metal In at 2.90 Å", "from_the_defect_Å": 2.1, "in_the_perfect_film": "O at 2.07, 2.12, 2.17, 2.32, 2.34 and 2.41 Å; nearest metal In at 3.15 Å", "moved_from_there_Å": 0.09, "s_electrons_gained_in_r²SCAN": 0.1, "in_the_perfect_film_in_r²SCAN": {"C_Q_MHz": -256, "η": 0.92}, "C_Q_MHz": {"r²SCAN": 228, "LAK": 233, "HSE06": 241}, "η": {"r²SCAN": 0.62, "LAK": 0.7, "HSE06": 0.66}}], "other_atoms_within_4_Å": {"columns": "the atom (and its neighbours), its distance from the defect in Å, C_Q in MHz in the perfect film in r²SCAN, the same here in r²SCAN, LAK and HSE06, and η here in r²SCAN", "rows": ["In 45 (5 O, was 6 O) 2.52 145 102 99 108 0.62", "O 147 (In2Ga2) 2.61 -3.58 -3.58 -3.38 -3.74 0.52", "O 119 (In4) 2.95 2.25 -2.04 -1.95 -2.22 0.99", "O 110 (In3Zn) 3.00 2.51 2.46 2.26 -2.62 0.99", "O 89 (In2Ga) 3.05 5.91 6.09 5.66 6.36 0.10", "O 92 (In3) 3.05 4.06 4.54 4.21 4.71 0.28", "O 111 (In3Ga) 3.08 -2.33 -1.94 -1.85 -2.04 0.65", "In 25 (5 O) 3.11 332 301 298 314 0.60", "In 28 (5 O) 3.14 -355 -278 -273 -297 0.87", "O 155 (In2Ga) 3.20 4.44 4.68 4.27 4.89 0.74", "O 134 (InGaZn2) 3.27 1.54 2.12 2.01 2.18 0.74", "O 122 (In2Zn) 3.29 4.56 4.36 4.05 4.54 0.43", "Zn 71 (4 O) 3.44 -26.0 -23.5 -23.8 -24.5 0.51", "Ga 53 (5 O) 3.61 -17.7 -16.8 -16.9 -17.2 0.84", "O 164 (In4) 3.76 -2.44 -2.59 -2.27 -2.83 0.87"]}, "run_times": ["r²SCAN ground state, with core levels and field gradients, in VASP, 2 runs (173 to 174 atoms): 541 to 996 s each on 16 vCPUs (AMD EPYC, Intel Xeon).", "LAK ground state, with core levels and field gradients, in VASP (173 atoms): 790 s on 16 vCPUs (Intel Xeon).", "HSE06 ground state, with core levels and field gradients, in VASP (173 atoms): 2,869 s on 16 vCPUs (Intel Xeon)."]}